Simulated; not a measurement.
{"formula": "Na4CdH6", "space_group": "Cc", "property": "band gap", "method": {"name": "HSE06, without phonons or spin–orbit coupling, but for the values that name the coupling", "program": "dft", "known_error": "In our tests on crystals other than halides to which it gave 4 to 6 eV, HSE06 missed 14 measured band gaps by 0.4 eV on average, nearly always too narrow, and 28 edges of absorption by as much, either way."}, "notes": ["HSE06's band edges were sought on its k-mesh, at points where the ground state's bands lie at or near their edges, and where its own levels pointed to a narrower gap. So a place that symmetry doesn't fix is usually taken from those bands, and is only rough.", "Coordinates of k are in the reciprocal axes of the conventional cell."], "structure": {"cell": {"a": 11.107, "b": 6.164, "c": 11.318, "beta": 113.04}, "sites": [["Na", "4a", 0, 0.1167, 0], ["Na", "4a", 0.0401, 0.375, 0.2988], ["Na", "4a", 0.2167, 0.3005, 0.6282], ["Na", "4a", 0.3385, 0.1199, 0.9729], ["Cd", "4a", 0.2841, 0.2344, 0.2352], ["H", "4a", 0.0241, 0.2348, 0.4734], ["H", "4a", 0.201, 0.0012, 0.764], ["H", "4a", 0.2137, 0.291, 0.0628], ["H", "4a", 0.2429, 0.4785, 0.3073], ["H", "4a", 0.3954, 0.1899, 0.5972], ["H", "4a", 0.4588, 0.21, 0.3064]], "relaxed_in": "r²SCAN", "starting_structure": "a calculated one from the Alexandria database"}, "values": {"band_gap_eV": 5.13, "gap_type": "indirect", "valence_top_at": "near k = (0.87, 0.31, −0.15)", "conduction_bottom_at": "Γ", "least_direct_gap_eV": 5.28, "least_direct_gap_at": "Γ", "band_gap_with_spin_orbit_eV": 5.12}, "ground_state": {"method": "r²SCAN", "program": "dft", "energy_above_hull_meV_per_atom": 43, "band_gap_eV": 4.46, "magnetic_order": "none"}, "notes_on_the_results": {"notes": ["The gap with spin–orbit coupling is HSE06's, less the 0.01 eV that the coupling takes from the gap in r²SCAN on this structure."]}, "run_times": {"this_property": ["HSE06 single point with band energies (22 atoms, 15 k-points, bands at 7 k-points): 27 s on 16 vCPUs (Intel Xeon).", "r²SCAN+SOC single point with band energies (22 atoms, 24 k-points, with a search for the band edges over many further k-points): 54 s on 16 vCPUs (Intel Xeon).", "Together these used 22 vCPU-minutes.", "Of these, the runs added for a study of the band edges with spin–orbit coupling (methods run: r²SCAN+SOC) used 14 vCPU-minutes.", "A calculation may also rest on runs that weren't added for it."]}}